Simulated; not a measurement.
{"formula": "MoSe2", "space_group": "P6_3/mmc", "property": "relaxed structure and formation energy", "method": {"name": "r²SCAN+rVV10", "program": "dft", "known_error": "On layered crystals in our tests, it missed measured formation enthalpies by 0.08 eV per atom and volumes by 1.9% on average. Its competing phases and elements may have used one too. Put on one zero, their energies agreed within 0.13 meV per atom in nine of ten, but about one magnetic run in fifty ended in another state."}, "notes": ["A learned potential took the relaxation's first steps, and DFT finished it. No distortion of lower symmetry was looked for, except any that an order of spins or orbitals brings, so the crystal may be unstable against one.", "The hull is built from a list of measured and predicted phases of these elements, in the same method. Most of those were relaxed by a learned potential and then loosely by DFT, which in a few left the potential's cell as it was.", "In our tests the cohesive energies of 22 transition metals missed by 0.4 eV per atom on average, and a compound carries its elements' errors in proportion.", "The formation energy is relative to bcc Mo and trigonal Se."], "caution": "Some of these results are doubtful; see the notes after them.", "structure": {"cell": {"a": 3.305, "c": 13.092}, "sites": [["Mo", "2c", "1/3", "2/3", 0.25], ["Se", "4f", "1/3", "2/3", 0.6234]], "relaxed_in": "r²SCAN+rVV10", "before_relaxation": {"source": "a calculated one from the Materials Project", "space_group": "P6_3/mmc", "cell": {"a": 3.322, "c": 13.543}, "sites": [["Mo", "2c", "1/3", "2/3", 0.25], ["Se", "4f", "1/3", "2/3", 0.6278]]}}, "values": {"formation_energy_eV_per_atom": -0.755, "energy_above_hull_meV_per_atom": 0, "cohesive_energy_eV_per_atom": 4.56, "band_gap_eV": 0.98, "gap_is_direct": false, "least_direct_gap_eV": 1.49, "density_g_per_cm3": 6.81, "volume_Å3_per_atom": 20.65, "magnetic_order": "none", "dimensions_of_bonding": 2, "is_polar": false, "nearest_neighbours_Å": {"Mo–Se": 2.53}, "neighbours": {"Mo": "6 Se at 2.53 Å and 6 Mo at 3.31 Å [MoSe₆ trigonal prism]", "Se": "3 Mo at 2.53 Å"}, "lowest_mixture_of_other_formulas": [{"formula": "Mo5Se8", "space_group": "C2/m", "share_of_atoms": 0.867, "formation_energy_eV_per_atom": -0.593, "structure_is_by_analogy": true}, {"formula": "Se", "share_of_atoms": 0.133}], "energy_above_that_mixture_meV_per_atom": -241}, "measured": ["Measured at an unlisted temperature: a = 3.288 Å and c = 12.900 Å (James and Lavik, Acta Crystallographica 16, 1183, 1963; COD 2310945). The relaxed volume is 2.5% larger. Only the cell is compared, since that entry's coordinates are uncertain.", "The measured band gap is 1.08 eV, an indirect gap, at room temperature, by photocurrent spectroscopy, on a bulk sample, taken here to be of the form with space group P6_3/mmc (quoted by Vishwanath et al., arXiv:1412.5728, 2014).", "A measured gap includes the effects of vibrations and of spin–orbit coupling, which usually narrow it, and an optical one is lower again by the exciton's binding. Where the gap is indirect, a value that isn't said to be direct or indirect may be the lowest direct gap.", "Measured: band gap 1.2 eV (single crystal, optical absorption).", "Measured: band gap 1.1 eV (2H, indirect).", "Measured: band gap 1.1 eV (indirect).", "Measured: cohesive energy 4.55 eV per atom (heats of formation).", "Measured: density 6.9 g/cm³.", "Measured: density 6.9 g/cm³ (hexagonal, 298 K).", "Measured: formation enthalpy -234.2 kJ/mol (powder, 298.15 K, fluorine-combustion calorimetry).", "Measured: formation enthalpy -234.4 kJ/mol (298 K, fluorine combustion calorimetry).", "Measured: smallest direct gap 1.55 eV (single crystal, 300 K, A exciton transition energy, exciton binding not added, piezoreflectance).", "Measured: smallest direct gap 1.6 eV (2H).", "Measured: smallest direct gap 1.42 eV (bulk)."], "notes_on_the_results": {"notes": ["Through its 6 Se, Mo shares edges with 6 Mo.", "The strongest bonds, judged by their lengths, form layers, and the shortest contact between those is Se–Se at 3.75 Å.", "Another structure of this formula, one from the Materials Project in space group R3m, lies 1 meV per atom above the crystal, which counts as a tie, and has nearly the same volume.", "No moments survive from a start with parallel spins.", "The band gap is indirect, from Γ to a point near k = (0.18, 0.18, 0). The least direct gap lies at K. Here k is in the reciprocal axes of the conventional cell.", "At its size, the gap in r²SCAN+rVV10 is typically 20 to 40% too narrow, by our tests, and can be under half the real one."]}, "run_times": {"relaxation_and_ground_state": ["r²SCAN+rVV10 single point (6 atoms, 98 k-points, spin-polarised): 19 s on 4 vCPUs (Intel Xeon).", "r²SCAN+rVV10 relaxation, 3 runs (6 atoms): from 19 s (98 k-points, 2 steps) to 40 s (98 k-points, 7 steps) on 4 vCPUs (Intel Xeon), summing to 85 s.", "r²SCAN+rVV10 single point with band energies, 3 runs (6 atoms, 300 k-points): from 7 s (bands at 20 k-points) to 29 s (bands at 97 k-points) on 4 vCPUs (Intel Xeon), summing to 46 s.", "Together these used 10 vCPU-minutes."]}}